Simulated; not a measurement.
{"film": "Rh", "face": "Rh(111)", "precursor": "Rh(acac)(cod)", "co_reactants": ["H2"], "abbreviations": {"Hacac": "acetylacetone (enol), C5H8O2", "acac": "acetylacetonate, C5H7O2", "cod": "1,5-cyclooctadiene, C8H12"}, "about": "A calculated cycle of thermal atomic layer deposition (ALD), in growth on one face of the film itself, so it says nothing of nucleation on another material. Its values are calculated, and use a measurement only where they say so. The precursor and the process may never have been tried, and volatility wasn't calculated. * marks an adsorbed species, (g) a gas and (s) a solid. Formulas show which atoms are joined, and no multiple bonds.", "caveat": "In rev-vdW-DF2's tests of this slab with Cl, CO and an adatom, a finer k-mesh than the energies' moved an energy of adsorption by up to 0.01 eV (0.6%), a wider cell (where the site was the same) by 0.04 eV (2.1%), and more held layers by 0.06 eV (3.0%), where the percentages are of those energies' mean size. The clean slab has no moment in rev-vdW-DF2, but r²SCAN+rVV10 has a magnetic state that is 3 meV an atom lower, which isn't used.", "series": ["Thermal ALD on Rh(111) with H2, in which the metal's precursor changes", "Thermal ALD on Rh(111) from Rh(acac)(cod), in which the co-reactant changes", "Thermal ALD from Rh(acac)(cod) and H2, in which the film or its face changes"], "conditions": "Rh(acac)(cod) at 10 Pa for 2 s, then H2 at 100 Pa for 10 s, each followed by 5 s in vacuum.", "method": {"slab": "The slab was cut from the crystal at rev-vdW-DF2's lattice (a = 3.811 Å), and is 6.6 Å thick, with its lowest 50% of atoms held.", "dft": "Plane-wave PAW DFT in our DFT code. Each adsorbed fragment and each step was calculated alone on a slab about 11 to 14 Å wide. Learned potentials proposed poses and paths, and rev-vdW-DF2 gave the structures and the adsorbates' harmonic vibrations. r²SCAN+rVV10, optB88-vdW and RPBE are single points on those. optB88-vdW is close kin to rev-vdW-DF2, so their agreement shows little. RPBE has no dispersion, and can leave a molecule unbound on those structures, which acts as a false barrier to its landing, so its kinetics means little for bulky precursors.", "network": "The steps were listed by rule: the loss of each ligand, the scissions of small fragments, chosen transfers of H and of ligands, and the ways to volatile products. A step outside that list may be faster. A metal complex or silane that any of our cycles doses is taken only in the pose in which it lands, even where a step makes it on the face. Some have a form that is lower by 0.2 to about 2 eV, so such a step can be far too slow. A larger ligand breaks down only by the one or two routes that a rough search with the learned potential PET-MAD found easiest, and takes H in one order. That choice matters: for one Ru precursor, adding other cycles' carbon fragments cut the growth 7 to 600 times, and the precursor's own deposition thousands of times.", "rates": "Harmonic transition-state theory, on the adsorbates' own modes less a saddle's lowest, with those under 50 cm⁻¹ raised to that, and ideal gases with their full entropy. There's no tunnelling, and equivalent paths count once. Diffusion and a molecule's landing in its adsorbed state are assumed to have no barrier. An atom joins or leaves a solid, with no barrier, as a bare adatom. On a flat face a lone one usually lies well above the solid, so the last ligand may leave more easily at a real step or island. A metal atom can also do so with one of the face's O, as at a kink, and in a further run with one halogen. Either can give etching, which may or may not be real. Where DFT's layers of a compound film's own elements, or of Al or Zn, gather into islands, atoms also pass straight between those and the solids, which can speed etching as well as growth, though a step's values are a lone adatom's. Other atoms first have to leave theirs.", "simulation": "Our own mean-field rate equations, with 15 sites a nm² and nothing fitted to measurements, ran from the clean face for up to 100 cycles. Residues can go on building up for thousands, so even a growth that isn't marked as still changing may later fall, or stop. By-products never return, one with a metal, Si or B but no C or H leaves no faster than its vapour pressure in that functional allows (where it isn't also a reactant, and the calculated solids and 100 Pa of O2 can make it up; RPBE's is often many powers of ten above the others', and can give false etching), and the face keeps its structure. In a cycle, residues stay on top and block the face, and a solid that their chemical potentials favour is only noted. The precursor was also run by itself, on the steps that all its cycles on this face share, and once more with its metal's carbides, nitrides, oxides and phosphides free to grow and one atomic layer of the film within reach. Any carbon of its own can also become graphite, with no barrier, in a third such run, and in no other. In those three its own O, and its N except on a nitride, are crowded as its other fragments are. No other solid has a surface of its own, so the model can miss the growth of an oxide that ends a real window. The cycles ended sooner only where they repeated exactly, or were very slow to integrate. Any others are marked as still changing if their deposit varied by over 5% plus 0.005 atoms a nm² in the last 30, unless they swing. A swing's mean can depend on the time steps. Bare foreign adatoms that are under 1e-20 a site name no solid, unless the face also holds islands of them, or bare carbon chains.", "crowding": "A fragment's binding weakens as in DFT's layers of it, or of one with the same two or more atoms other than H, and steeply beyond the densest, which a small cell can make too sharp for a large ligand. Any other, and NH3, is raised by the layer's spreading pressure times its van der Waals footprint, and if it's volatile by at most its binding. Any attraction in DFT's layers is left out, unless single atoms gather into islands. A gas with a calculated vapour pressure counts as volatile above 1e-4 Pa, a sharp switch that can itself start or stop the growth. Only this cycle's own layers lend their curves, so another cycle on this face may crowd the same fragment differently. A molecule that may lie on top of the layer takes almost no room, so one that evaporates slowly can pile up past a layer. A metal complex's saddle is raised as its reactants are, and any other by the mean of its two sides. There are no hydrogen bonds between unlike species, so NH3 and H2O are hindered too much. In 5678 of our rev-vdW-DF2 calculations of a fragment or a saddle in a layer of another, made after this rule was chosen, the mean rise was 0.52 eV, and 0.80 eV by this rule, whose mean error was 0.50 eV (77% of the rises' mean size). 40% of those layers were of O, CO, Cl or F, and 75% on pure metals. A full layer can jam, since a step's products need their whole size in it, which can give a false lack of growth. Growth can be very sensitive to those sizes: making one residue 7% smaller cut one cycle's a hundredfold, and giving fragments that differ only in H their own sizes, in place of one, moved some onsets by over 200 K, in several functionals alike. The model also assumes that H crowds only H, that bare metal atoms crowd only each other, that a co-reactant's own O, N, halogen, Si, B, Al or Zn species crowd only each other (but for O beside a halide or oxide precursor), and that all the rest crowd each other. In DFT's layers those groups do crowd each other. The assumption stands in for a real layer's defects and for reactions on top of it, so the groups' amounts can add up to more than a real face holds. One further run has a single group. Where a layer was calculated in two cells, and its lone fragment binds more strongly in the wider one than in the narrower, that gain counts as part of the crowding here, also for the fragments that take its curve, and so isn't in the printed steps."}, "checks_against_measurements": ["This model missed our pass mark against published processes (70% of each outcome right, and temperatures within 50 K, better than guessing their median and 75% in order). So did an earlier version, whose cases guided its changes. It ran at its own doses, on flat faces, and is fitted to no case, but wasn't built blind to any. Growth counted, self-limited or not, at any temperature that the paper tried, unless one foreign solid stayed favoured. The figures are rev-vdW-DF2's. Its new cases are too few for a pass. Of 6 processes that grew the metal, it grew it in 3, but all of those are just old cases with one more dose. In 6 that grew an oxide or a nitride, it grew no metal, but nothing else either. For 7 precursors, its temperatures of decomposition were a mean 219 K from the published ones (42% of the absolute temperature; +162 K with its sign), or 120 K (23%; +40 K) if their carbon can become graphite, against 85 K for guessing their median. Many of the published ones are only upper bounds, and one is disputed. On the old cases, which are no test of the changes, it grew the metal in 19 of the 24 that did (RPBE in 4, and rev-vdW-DF2 in 2 if every adsorbate crowds every other), and wrongly in 3 of the 11 that didn't. It was off by 78 K (16%; +58 K) in 18 lowest reported temperatures of growth, against 47 K for guessing, and by 267 K (50%; +255 K) in 8 of decomposition, or 126 K (24%; +37 K) with graphite, against 86 K. Temperatures outside 50 to 650 °C count as those ends, and without graphite 9 of the 15 precursors didn't decompose below 650 °C. Most of the processes that grew the metal burn the ligands of Ru, Rh or Ir, and none confirms the model's growth from a chloride, or of a silicide or an aluminide.", "Against the tabulated enthalpies of 26 whole reactions of 12 precursors (halides, carbonyls and RuO₄), for each molecule of precursor, the mean absolute error was 1.57 eV (47% of the mean size) in rev-vdW-DF2, 1.59 (47%) in r²SCAN+rVV10, 1.94 (57%) in optB88-vdW and 1.76 (52%) in RPBE. Every one was too far uphill in every method, so the methods' spread doesn't show this error. VASP repeated three of them in all but RPBE, and was a further 0.05 to 0.36 eV uphill (2% to 13% of the error). In rev-vdW-DF2, 93 differences between them of over 0.3 eV (5.1 on average) were 15% off, and 95% had the right sign. So rev-vdW-DF2 missed our pass mark (0.5 eV and 15%). For 3 that burn two precursors' ligands, the mean absolute error was 5.53 eV (8.9% of the mean size) in rev-vdW-DF2, 4.46 (7.1%) in r²SCAN+rVV10, 5.67 (9.1%) in optB88-vdW and 4.88 (7.8%) in RPBE. So rev-vdW-DF2 missed our pass mark (the same).", "Against 15 barriers of small molecules on Ru, Rh, Ir and NiAl, derived from measurements (three are those of functionals that match molecular beams, one of them RPBE), the mean absolute error was 0.41 eV (46% of the mean size) in rev-vdW-DF2, 0.50 (55%) in r²SCAN+rVV10, 0.35 (39%) in optB88-vdW and 0.16 (18%) in RPBE. On average rev-vdW-DF2 put the 7 from the gas 0.56 eV (77%) too low, the 5 splittings on the surface 0.29 eV (31%) too low and the 3 recombinations 0.28 eV (22%) too high. In rev-vdW-DF2, 29 differences between them of over 0.2 eV (0.87 on average) were 58% off, and 86% had the right sign. So rev-vdW-DF2 missed our pass mark (0.2 eV and 25%, with differences under 50% off and 85% right in sign). RPBE met it. Trends between faces are barely tested. No measured case had a halogen, a precursor or a large ligand, or was on Mo or a silicide.", "Against 9 binding energies of H, O and small molecules on Ru, Rh and Ir, derived from measurements, the mean absolute error was 0.33 eV (29% of the mean size) in rev-vdW-DF2, 0.49 (43%) in r²SCAN+rVV10, 0.33 (29%) in optB88-vdW and 0.29 (25%) in RPBE. In rev-vdW-DF2, all of them were too strong. RPBE's error is mostly that of NH₃ and two alkanes, which it binds too weakly or not at all. In rev-vdW-DF2, 7 differences between them of over 0.2 eV (0.61 on average) were 25% off, and 100% had the right sign. So rev-vdW-DF2 missed our pass mark (0.2 eV and 25%, with differences under 50% off and 85% right in sign). Trends between faces are barely tested. No measured case had a halogen, a precursor or a large ligand, or was on Mo or a compound."], "this_network": {"fragments": 83, "steps": {"with a saddle": 109, "with an estimated top": 3}, "layers": 12}, "how_steps_are_given": "Each functional's list is the reaction energy and the barrier (electronic, in eV), and log10 of the rate constant per second at 200, 300 and 400 °C. All are for the bare face, and count from reactants that lie apart, so crowding changes them. A rate is the constant times each reactant's coverage, and a landing's is for one site at its dose's pressure. The bonds and the prefactor are rev-vdW-DF2's, and the prefactor goes with the electronic barrier at 300 °C. The lists of fastest steps rank only scissions, chosen transfers and desorption, and not additions or most other reverse steps, which may be faster.", "cycle": {"simulation": "rev-vdW-DF2's at 400 °C", "outcome": "self-limited growth", "its last cycle's balance for each Rh atom, to two figures, without traces but with side reactions, which an endless supply of gas can make huge": "Rh(acac)(cod)(g) + 12 H2(g) → Rh(s) + 0.3 C2H4(g) + 2 CO(g) + 10 CH4(g)", "route": "One closed route along that cycle's net flows, for one unit of Rh. Others run beside it, so its net reaction needn't be the balance.", "net": {"reaction": "Rh(acac)(cod)(g) + 25/2 H2(g) → Rh(s) + 2 CO(g) + 11 CH4(g)", "electronic energy, and free energy at 200, 300 and 400 °C with each gas at 1 bar, in eV": {"rev-vdW-DF2": [-8.04, -7.51, -7.71, -7.86], "r²SCAN+rVV10": [-9.01, -8.49, -8.69, -8.84], "optB88-vdW": [-8.07, -7.54, -7.74, -7.89], "RPBE": [-10.23, -9.7, -9.9, -10.05]}, "agreement": "The functionals agree on the sign at 300 °C, where they differ by up to 2.19 eV, or 26% of its mean size.", "by_other_methods": {"about": "Enthalpy at 298 K, partly from measurement. The gases and the solid's free atoms are in each method, in Gaussians, with rev-vdW-DF2's vibrations. The atoms condense by their elements' measured enthalpies of sublimation (CRC Handbook, 2000), and a compound forms from its elements in rev-vdW-DF2. It has no spin–orbit coupling, whose lowering of a heavy atom would put deposition further downhill. No rate or simulation uses it. Against the tabulated enthalpies of 12 reductions of gaseous halides and oxides by H₂, the mean absolute error was 0.46 eV (20% of the mean size) in ωB97M-V, 0.55 (23%) in ωB97M(2) and 0.35 (15%) in CCSD(T). So ωB97M-V missed our pass mark (0.5 eV and 15%). On the 26 reactions by which the slabs' methods were checked, the mean absolute error was 0.72 eV (21% of the mean size) in ωB97M-V, 0.85 (25%) in ωB97M(2) and 0.32 (9.4%) in CCSD(T). On the 3 that burn ligands, the mean absolute error was 1.68 eV (2.7% of the mean size) in ωB97M-V, 1.68 (2.7%) in ωB97M(2) and 0.32 (2.1%) in CCSD(T) (on the 1 that gave a value). No scored case had Rh or Ir.", "enthalpy_at_25_°C_eV": {"CCSD(T)": -8.12, "ωB97M-V": -8.69, "ωB97M(2)": -8.19}}}, "doses": [{"dose": "Rh(acac)(cod)", "sum": "Rh(acac)(cod)(g) → Rh(s) + CCHCHCHC* + 3/2 CCHCHC* + 2 CO(g) + 13/2 H2(g)", "steps": [{"step": "Rh(acac)(cod)(g) → Rh(acac)(cod)*", "rev-vdW-DF2": [-2.69, 0.0, 3.7, 3.6, 3.6], "r²SCAN+rVV10": [-3.38, 0.0, 3.7, 3.6, 3.6], "optB88-vdW": [-2.74, 0.0, 3.7, 3.6, 3.6], "RPBE": [0.5, 0.5, -8.7, -7.8, -7.1]}, {"step": "Rh(acac)(cod)* → Rh(cod)* + acac*", "rev-vdW-DF2": [0.01, 0.35, 10.0, 10.7, 11.2], "r²SCAN+rVV10": [0.12, 0.48, 8.7, 9.6, 10.3], "optB88-vdW": [0.04, 0.36, 9.9, 10.6, 11.1], "RPBE": [-0.37, 0.08, 12.9, 13.1, 13.1], "bonds_at_the_saddle": "Rh–O 3.06 Å", "log10_prefactor": 13.8}, {"step": "Rh(cod)* → Rh(cyclo[CH2CH2CHCHCH2CHCHCH])* + H*", "rev-vdW-DF2": [0.12, 0.98, 3.3, 4.9, 6.0], "r²SCAN+rVV10": [0.09, 0.9, 4.1, 5.5, 6.6], "optB88-vdW": [0.18, 1.06, 2.4, 4.2, 5.4], "RPBE": [0.2, 1.36, -0.8, 1.5, 3.2], "bonds_at_the_saddle": "C–H 1.18 Å", "log10_prefactor": 13.5}, {"step": "Rh(cyclo[CH2CH2CHCHCH2CHCHCH])* → Rh* + cyclo[CH2CH2CHCHCH2CHCHCH]*", "note": "Its top is the highest of several saddles.", "rev-vdW-DF2": [0.19, 1.14, 1.4, 3.3, 4.5], "r²SCAN+rVV10": [-0.02, 1.01, 2.8, 4.4, 5.5], "optB88-vdW": [0.3, 1.21, 0.6, 2.6, 4.0], "RPBE": [1.02, 1.96, -7.3, -4.0, -1.6], "bonds_at_the_saddle": "Rh–C 2.02 Å", "log10_prefactor": 13.3}, {"step": "cyclo[CH2CH2CHCHCH2CHCHCH]* → cyclo[CH2CHCHCHCH2CHCHCH]* + H*", "rev-vdW-DF2": [-0.43, 0.4, 9.9, 10.5, 10.9], "r²SCAN+rVV10": [-0.5, 0.38, 10.1, 10.6, 11.0], "optB88-vdW": [-0.34, 0.5, 8.9, 9.6, 10.2], "RPBE": [-0.25, 0.55, 8.4, 9.2, 9.8], "bonds_at_the_saddle": "C–H 1.48 Å", "log10_prefactor": 14.0}, {"step": "cyclo[CH2CHCHCHCH2CHCHCH]* → cyclo[CCHCH2CHCHCHCH2CH]* + H*", "rev-vdW-DF2": [0.06, 0.55, 8.6, 9.4, 10.0], "r²SCAN+rVV10": [0.03, 0.55, 8.5, 9.3, 9.9], "optB88-vdW": [0.13, 0.62, 7.8, 8.7, 9.4], "RPBE": [0.11, 0.61, 7.9, 8.8, 9.5], "bonds_at_the_saddle": "C–H 1.62 Å", "log10_prefactor": 14.2}, {"step": "cyclo[CCHCH2CHCHCHCH2CH]* → cyclo[CCCH2CHCHCHCH2CH]* + H*", "rev-vdW-DF2": [-0.12, 0.45, 9.4, 10.1, 10.5], "r²SCAN+rVV10": [-0.14, 0.46, 9.3, 10.0, 10.4], "optB88-vdW": [-0.06, 0.51, 8.8, 9.5, 10.1], "RPBE": [-0.08, 0.5, 8.9, 9.6, 10.1], "bonds_at_the_saddle": "C–H 1.57 Å", "log10_prefactor": 14.0}, {"step": "cyclo[CCCH2CHCHCHCH2CH]* → cyclo[CCCH2CHCHCCH2CH]* + H*", "rev-vdW-DF2": [-0.08, 0.58, 8.2, 9.0, 9.6], "r²SCAN+rVV10": [-0.11, 0.59, 8.0, 8.9, 9.5], "optB88-vdW": [0.08, 0.73, 6.6, 7.7, 8.5], "RPBE": [0.13, 0.79, 6.0, 7.2, 8.1], "bonds_at_the_saddle": "C–H 1.52 Å", "log10_prefactor": 14.1}, {"step": "cyclo[CCCH2CHCHCCH2CH]* → cyclo[CCCH2CHCHCCHCH]* + H*", "rev-vdW-DF2": [-0.29, 0.53, 9.0, 9.7, 10.3], "r²SCAN+rVV10": [-0.36, 0.49, 9.4, 10.1, 10.6], "optB88-vdW": [-0.18, 0.66, 7.6, 8.6, 9.3], "RPBE": [-0.19, 0.64, 7.9, 8.8, 9.5], "bonds_at_the_saddle": "C–H 1.49 Å", "log10_prefactor": 14.4}, {"step": "cyclo[CCCH2CHCHCCHCH]* → cyclo[CCCHCHCCHCHCH]* + H*", "rev-vdW-DF2": [-0.32, 0.69, 7.0, 8.1, 8.8], "r²SCAN+rVV10": [-0.42, 0.64, 7.4, 8.4, 9.2], "optB88-vdW": [-0.28, 0.76, 6.1, 7.4, 8.3], "RPBE": [-0.28, 0.75, 6.2, 7.5, 8.3], "bonds_at_the_saddle": "C–H 1.48 Å", "log10_prefactor": 14.1}, {"step": "cyclo[CCCHCHCCHCHCH]* → CCHCHCHCCHCHC*", "rev-vdW-DF2": [-0.56, 0.98, 3.1, 4.8, 6.1], "r²SCAN+rVV10": [-0.74, 0.96, 3.2, 4.9, 6.2], "optB88-vdW": [-0.52, 1.02, 2.5, 4.4, 5.7], "RPBE": [-0.53, 1.0, 2.8, 4.6, 5.9], "bonds_at_the_saddle": "C–C 1.95 Å", "log10_prefactor": 13.4}, {"step": "acac* → CH3C(O)CHC(CH2)O* + H*", "rev-vdW-DF2": [-0.29, 0.39, 10.5, 11.1, 11.4], "r²SCAN+rVV10": [-0.41, 0.32, 11.2, 11.6, 11.9], "optB88-vdW": [-0.25, 0.46, 9.8, 10.4, 10.9], "RPBE": [-0.26, 0.43, 10.1, 10.7, 11.2], "bonds_at_the_saddle": "C–H 1.42 Å", "log10_prefactor": 14.5}, {"step": "CH3C(O)CHC(CH2)O* → CH2C(O)CHC(CH2)O* + H*", "rev-vdW-DF2": [-0.4, 0.26, 10.7, 10.9, 11.1], "r²SCAN+rVV10": [-0.52, 0.2, 11.3, 11.4, 11.6], "optB88-vdW": [-0.29, 0.39, 9.3, 9.8, 10.2], "RPBE": [-0.12, 0.52, 7.9, 8.7, 9.2], "bonds_at_the_saddle": "C–H 1.44 Å", "log10_prefactor": 13.2}, {"step": "CH2C(O)CHC(CH2)O* → CH2C(O)CHC(CH)O* + H*", "rev-vdW-DF2": [0.54, 1.13, 3.2, 5.1, 6.4], "r²SCAN+rVV10": [0.63, 1.24, 2.0, 4.1, 5.5], "optB88-vdW": [0.62, 1.2, 2.4, 4.4, 5.8], "RPBE": [0.38, 0.99, 4.7, 6.3, 7.4], "bonds_at_the_saddle": "C–H 1.58 Å", "log10_prefactor": 15.0}, {"step": "CH2C(O)CHC(CH)O* → CH2C(O)CHCO* + CH*", "rev-vdW-DF2": [-0.68, 0.52, 7.8, 8.7, 9.4], "r²SCAN+rVV10": [-0.86, 0.52, 7.8, 8.7, 9.4], "optB88-vdW": [-0.59, 0.6, 7.0, 8.1, 8.8], "RPBE": [-0.45, 0.65, 6.4, 7.6, 8.4], "bonds_at_the_saddle": "C–C 1.82 Å", "log10_prefactor": 13.3}, {"step": "CCHCHCHCCHCHC* → CCHCHCHC* + CHCHC*", "rev-vdW-DF2": [0.22, 1.32, 0.3, 2.7, 4.4], "r²SCAN+rVV10": [0.16, 1.37, -0.3, 2.2, 4.0], "optB88-vdW": [0.2, 1.28, 0.7, 3.0, 4.7], "RPBE": [0.06, 1.23, 1.3, 3.5, 5.1], "bonds_at_the_saddle": "C–C 2.01 Å", "log10_prefactor": 14.3}, {"step": "CH2C(O)CHCO* → CH2C(CH)O* + CO*", "rev-vdW-DF2": [-0.26, 0.82, 5.4, 6.9, 7.9], "r²SCAN+rVV10": [-0.28, 0.91, 4.4, 6.1, 7.3], "optB88-vdW": [-0.23, 0.81, 5.5, 7.0, 8.0], "RPBE": [-0.44, 0.6, 7.7, 8.8, 9.6], "bonds_at_the_saddle": "C–C 1.83 Å", "log10_prefactor": 14.1}, {"step": "CH2C(CH)O* → CH2C(C)O* + H*", "rev-vdW-DF2": [-0.1, 0.45, 10.3, 10.9, 11.4], "r²SCAN+rVV10": [-0.17, 0.56, 9.1, 10.0, 10.6], "optB88-vdW": [-0.02, 0.47, 10.1, 10.8, 11.3], "RPBE": [-0.04, 0.23, 12.6, 12.9, 13.1], "bonds_at_the_saddle": "C–H 1.55 Å", "log10_prefactor": 14.9}, {"step": "CH2C(C)O* → CH2CO* + C*", "rev-vdW-DF2": [-0.29, 0.55, 8.4, 9.3, 10.0], "r²SCAN+rVV10": [-0.39, 0.65, 7.3, 8.5, 9.3], "optB88-vdW": [-0.27, 0.54, 8.5, 9.4, 10.1], "RPBE": [-0.27, 0.39, 10.1, 10.8, 11.2], "bonds_at_the_saddle": "C–C 1.99 Å", "log10_prefactor": 14.2}, {"step": "CH2CO* → CHCO* + H*", "rev-vdW-DF2": [-0.17, 0.5, 9.6, 10.3, 10.8], "r²SCAN+rVV10": [-0.14, 0.56, 8.9, 9.7, 10.3], "optB88-vdW": [-0.12, 0.55, 9.0, 9.8, 10.4], "RPBE": [-0.26, 0.4, 10.6, 11.2, 11.6], "bonds_at_the_saddle": "C–H 1.54 Å", "log10_prefactor": 14.7}, {"step": "CHCO* → CO* + CH*", "rev-vdW-DF2": [-1.19, 0.24, 11.0, 11.4, 11.7], "r²SCAN+rVV10": [-1.33, 0.2, 11.4, 11.8, 12.0], "optB88-vdW": [-1.13, 0.32, 10.1, 10.7, 11.0], "RPBE": [-1.11, 0.31, 10.2, 10.8, 11.1], "bonds_at_the_saddle": "C–C 1.59 Å", "log10_prefactor": 13.5}, {"step": "CO* → CO(g)", "times": "2", "rev-vdW-DF2": [2.1, 2.1, -5.7, -1.9, 0.7], "r²SCAN+rVV10": [2.3, 2.3, -7.8, -3.7, -0.8], "optB88-vdW": [2.0, 2.0, -4.6, -1.0, 1.5], "RPBE": [1.58, 1.58, -0.2, 2.7, 4.6], "log10_prefactor": 16.6}, {"step": "2 CH* → C2H2*", "times": "1/2", "rev-vdW-DF2": [0.46, 1.14, 0.6, 2.8, 4.3], "r²SCAN+rVV10": [0.57, 1.21, -0.1, 2.1, 3.7], "optB88-vdW": [0.4, 1.13, 0.7, 2.9, 4.4], "RPBE": [0.4, 1.13, 0.8, 2.9, 4.4], "bonds_at_the_saddle": "C–C 2.31 Å", "log10_prefactor": 12.8}, {"step": "C2H2* → CHC* + H*", "times": "1/2", "rev-vdW-DF2": [0.27, 0.97, 4.6, 6.2, 7.3], "r²SCAN+rVV10": [0.17, 0.93, 5.1, 6.6, 7.7], "optB88-vdW": [0.4, 1.09, 3.3, 5.1, 6.4], "RPBE": [0.39, 1.09, 3.3, 5.1, 6.4], "bonds_at_the_saddle": "C–H 1.61 Å", "log10_prefactor": 14.7}, {"step": "CHC* + CH* → CHCHC*", "times": "1/2", "rev-vdW-DF2": [0.07, 1.21, 0.1, 2.3, 3.9], "r²SCAN+rVV10": [0.16, 1.35, -1.4, 1.2, 2.9], "optB88-vdW": [0.0, 1.17, 0.5, 2.7, 4.2], "RPBE": [0.01, 1.19, 0.3, 2.5, 4.1], "bonds_at_the_saddle": "C–C 2.00 Å", "log10_prefactor": 13.0}, {"step": "CHCHC* + CH* → CHCHCHC*", "times": "1/2", "rev-vdW-DF2": [0.0, 0.92, 3.0, 4.7, 5.9], "r²SCAN+rVV10": [0.09, 1.05, 1.6, 3.6, 5.0], "optB88-vdW": [0.0, 0.94, 2.7, 4.5, 5.7], "RPBE": [0.01, 0.95, 2.7, 4.5, 5.7], "bonds_at_the_saddle": "C–C 1.94 Å", "log10_prefactor": 12.8}, {"step": "CHCHCHC* → CCHCHC* + H*", "times": "1/2", "rev-vdW-DF2": [-0.25, 0.33, 10.8, 11.2, 11.5], "r²SCAN+rVV10": [-0.31, 0.3, 11.0, 11.4, 11.7], "optB88-vdW": [-0.21, 0.38, 10.2, 10.7, 11.1], "RPBE": [-0.23, 0.36, 10.4, 10.9, 11.3], "bonds_at_the_saddle": "C–H 1.57 Å", "log10_prefactor": 14.1}, {"step": "CHCHC* + C* → CCHCHC*", "rev-vdW-DF2": [-0.54, 0.99, 2.3, 4.2, 5.5], "r²SCAN+rVV10": [-0.39, 1.15, 0.7, 2.8, 4.3], "optB88-vdW": [-0.56, 1.0, 2.2, 4.1, 5.4], "RPBE": [-0.59, 0.99, 2.4, 4.2, 5.5], "bonds_at_the_saddle": "C–C 2.08 Å", "log10_prefactor": 12.9}, {"step": "2 H* → H2*, with no saddle by assumption", "times": "13/2", "note": "Many starts of H2* fell apart as they relaxed on the learned potential PET-MAD, so the simulation lets it split and rejoin with no saddle, beside any path that has one. DFT didn't test that.", "reaction_energy_eV": {"rev-vdW-DF2": 0.57, "r²SCAN+rVV10": 0.62, "optB88-vdW": 0.53, "RPBE": 0.53}}, {"step": "H2* → H2(g)", "times": "13/2", "rev-vdW-DF2": [0.47, 0.47, 9.4, 10.2, 10.7], "r²SCAN+rVV10": [0.65, 0.65, 7.4, 8.6, 9.3], "optB88-vdW": [0.39, 0.39, 10.3, 10.9, 11.3], "RPBE": [0.22, 0.22, 12.0, 12.3, 12.6], "log10_prefactor": 14.3}, {"step": "Rh* → Rh(s)", "reaction_energy_eV": {"rev-vdW-DF2": -1.55, "r²SCAN+rVV10": -1.62, "optB88-vdW": -1.47, "RPBE": -1.36}}]}, {"dose": "H2", "sum": "CCHCHCHC* + 3/2 CCHCHC* + 19 H2(g) → 11 CH4(g)", "steps": [{"step": "CCHCHCHC* → CHCHCHC* + C*", "rev-vdW-DF2": [0.58, 1.68, -4.7, -1.6, 0.5], "r²SCAN+rVV10": [0.44, 1.68, -4.7, -1.7, 0.5], "optB88-vdW": [0.71, 1.69, -4.8, -1.8, 0.4], "RPBE": [0.76, 1.72, -5.2, -2.0, 0.2], "bonds_at_the_saddle": "C–C 2.31 Å", "log10_prefactor": 13.1}, {"step": "H2(g) → H2*", "times": "19", "rev-vdW-DF2": [-0.47, 0.0, 5.8, 5.7, 5.7], "r²SCAN+rVV10": [-0.65, 0.0, 5.8, 5.7, 5.7], "optB88-vdW": [-0.39, 0.0, 5.8, 5.7, 5.7], "RPBE": [-0.22, 0.0, 5.8, 5.7, 5.7]}, {"step": "H2* → 2 H*", "times": "19", "rev-vdW-DF2": [-0.57, 0.02, 13.0, 13.1, 13.1], "r²SCAN+rVV10": [-0.62, 0.01, 13.0, 13.1, 13.1], "optB88-vdW": [-0.53, 0.04, 13.0, 13.1, 13.1], "RPBE": [-0.53, 0.03, 13.0, 13.1, 13.1], "bonds_at_the_saddle": "H–H 1.17 Å", "log10_prefactor": 13.3}, {"step": "CCHCHC* + H* → CHCHCHC*", "times": "3/2", "rev-vdW-DF2": [0.25, 0.58, 7.1, 8.2, 9.0], "r²SCAN+rVV10": [0.31, 0.62, 6.7, 7.8, 8.7], "optB88-vdW": [0.21, 0.58, 7.0, 8.1, 8.9], "RPBE": [0.23, 0.59, 7.0, 8.1, 8.9], "bonds_at_the_saddle": "C–H 1.57 Å", "log10_prefactor": 13.3}, {"step": "CHCHCHC* → CHCHC* + CH*", "times": "5/2", "rev-vdW-DF2": [0.0, 0.92, 3.6, 5.3, 6.4], "r²SCAN+rVV10": [-0.09, 0.96, 3.2, 4.9, 6.1], "optB88-vdW": [0.0, 0.94, 3.4, 5.1, 6.3], "RPBE": [-0.01, 0.94, 3.5, 5.1, 6.3], "bonds_at_the_saddle": "C–C 1.94 Å", "log10_prefactor": 13.4}, {"step": "CHCHC* → CHC* + CH*", "times": "5/2", "rev-vdW-DF2": [-0.07, 1.14, 2.0, 4.1, 5.5], "r²SCAN+rVV10": [-0.16, 1.19, 1.5, 3.6, 5.1], "optB88-vdW": [0.0, 1.17, 1.7, 3.8, 5.2], "RPBE": [-0.01, 1.18, 1.6, 3.7, 5.2], "bonds_at_the_saddle": "C–C 2.00 Å", "log10_prefactor": 14.1}, {"step": "CHC* + H* → C2H2*", "times": "5/2", "rev-vdW-DF2": [-0.27, 0.7, 6.0, 7.3, 8.3], "r²SCAN+rVV10": [-0.17, 0.75, 5.4, 6.8, 7.8], "optB88-vdW": [-0.4, 0.7, 6.0, 7.3, 8.3], "RPBE": [-0.39, 0.7, 6.0, 7.3, 8.2], "bonds_at_the_saddle": "C–H 1.61 Å", "log10_prefactor": 13.5}, {"step": "C2H2* → 2 CH*", "times": "5/2", "rev-vdW-DF2": [-0.46, 0.68, 6.0, 7.1, 8.0], "r²SCAN+rVV10": [-0.57, 0.65, 6.3, 7.4, 8.2], "optB88-vdW": [-0.4, 0.73, 5.4, 6.7, 7.6], "RPBE": [-0.4, 0.72, 5.5, 6.8, 7.7], "bonds_at_the_saddle": "C–C 2.31 Å", "log10_prefactor": 13.1}, {"step": "C* + H* → CH*", "rev-vdW-DF2": [-0.28, 0.74, 5.5, 6.9, 7.8], "r²SCAN+rVV10": [-0.17, 0.82, 4.7, 6.2, 7.3], "optB88-vdW": [-0.35, 0.74, 5.5, 6.9, 7.9], "RPBE": [-0.37, 0.73, 5.6, 7.0, 8.0], "bonds_at_the_saddle": "C–H 1.61 Å", "log10_prefactor": 13.4}, {"step": "CH* + H* → CH2*", "times": "11", "rev-vdW-DF2": [0.59, 0.64, 6.3, 7.5, 8.4], "r²SCAN+rVV10": [0.65, 0.69, 5.7, 7.1, 8.0], "optB88-vdW": [0.56, 0.64, 6.3, 7.6, 8.4], "RPBE": [0.55, 0.62, 6.6, 7.8, 8.6], "bonds_at_the_saddle": "C–H 1.44 Å", "log10_prefactor": 13.2}, {"step": "CH2* + H* → CH3*", "times": "11", "rev-vdW-DF2": [0.18, 0.59, 6.7, 7.9, 8.7], "r²SCAN+rVV10": [0.23, 0.64, 6.1, 7.4, 8.3], "optB88-vdW": [0.12, 0.58, 6.8, 7.9, 8.8], "RPBE": [0.14, 0.58, 6.8, 7.9, 8.8], "bonds_at_the_saddle": "C–H 1.58 Å", "log10_prefactor": 13.1}, {"step": "CH3* + H* → CH4*", "times": "11", "rev-vdW-DF2": [0.05, 0.67, 6.7, 8.0, 9.0], "r²SCAN+rVV10": [0.22, 0.79, 5.3, 6.9, 8.1], "optB88-vdW": [-0.15, 0.57, 7.7, 8.9, 9.8], "RPBE": [-0.47, 0.44, 9.0, 10.0, 10.7], "bonds_at_the_saddle": "C–H 1.55 Å", "log10_prefactor": 13.9}, {"step": "CH4* → CH4(g)", "times": "11", "rev-vdW-DF2": [0.14, 0.14, 11.2, 11.3, 11.3], "r²SCAN+rVV10": [0.21, 0.21, 10.6, 10.8, 10.9], "optB88-vdW": [0.19, 0.19, 10.8, 10.9, 11.0], "RPBE": [-0.11, 0.0, 13.0, 13.1, 13.1], "log10_prefactor": 12.6}]}]}, "competing_reactions": {"fastest_steps_of_each_reactant_and_ligand": {"Rh(acac)(cod)*": [{"step": "Rh(acac)(cod)* → Rh(cod)* + acac*", "values": "as above"}, {"step": "Rh(acac)(cod)* → Rh(CH3C(O)CHC(CH2)O)(cod)* + H*", "rev-vdW-DF2": [-0.3, 0.44, 9.5, 10.1, 10.5], "r²SCAN+rVV10": [-0.43, 0.38, 10.1, 10.6, 11.0], "optB88-vdW": [-0.22, 0.55, 8.4, 9.2, 9.8], "RPBE": [-0.17, 0.55, 8.3, 9.1, 9.7], "bonds_at_the_saddle": "C–H 1.40 Å", "log10_prefactor": 14.0}, {"step": "Rh(acac)(cod)* → Rh(cyclo[CH2CH2CHCHCH2CHCHCH])(acac)* + H*", "rev-vdW-DF2": [-0.28, 0.74, 6.5, 7.6, 8.4], "r²SCAN+rVV10": [-0.43, 0.71, 6.8, 7.8, 8.6], "optB88-vdW": [-0.13, 0.89, 4.9, 6.2, 7.2], "RPBE": [0.23, 1.06, 3.1, 4.8, 6.0], "bonds_at_the_saddle": "C–H 1.54 Å", "log10_prefactor": 14.1}, {"step": "Rh(acac)(cod)* → Rh(acac)(cod)(g)", "rev-vdW-DF2": [2.69, 2.69, -8.6, -3.6, -0.1], "r²SCAN+rVV10": [3.38, 3.38, -16.0, -9.6, -5.2], "optB88-vdW": [2.74, 2.74, -9.2, -4.1, -0.5], "RPBE": [-0.5, 0.0, 13.0, 13.1, 13.1], "log10_prefactor": 20.0}], "H2*": [{"step": "H2* → 2 H*", "values": "as above"}, {"step": "H2* → H2(g)", "values": "as above"}], "acac*": [{"step": "acac* → CH3C(O)CHC(CH2)O* + H*", "values": "as above"}], "cod*": [{"step": "cod* → cyclo[CH2CH2CHCHCH2CHCHCH]* + H*", "rev-vdW-DF2": [-0.63, 0.23, 11.5, 11.7, 11.9], "r²SCAN+rVV10": [-0.7, 0.22, 11.5, 11.7, 11.9], "optB88-vdW": [-0.54, 0.31, 10.6, 11.0, 11.3], "RPBE": [-0.46, 0.35, 10.1, 10.6, 11.0], "bonds_at_the_saddle": "C–H 1.33 Å", "log10_prefactor": 13.7}, {"step": "cod* → cod(g)", "rev-vdW-DF2": [2.06, 2.06, -3.5, 0.4, 3.1], "r²SCAN+rVV10": [2.57, 2.57, -9.0, -4.1, -0.8], "optB88-vdW": [1.95, 1.95, -2.3, 1.3, 3.9], "RPBE": [-0.06, 0.0, 13.0, 13.1, 13.1], "log10_prefactor": 18.5}]}, "the_precursor_alone": {"about": "One dose and purge of the precursor on the clean face at 400 °C, in rev-vdW-DF2's simulation.", "gases_given_off_less_taken_up_per_nm2": {"H2(g)": 11, "CO(g)": 3.3, "Rh(acac)(cod)(g)": -1.7}, "left_on_each_nm2": {"CCHCHC*": 2.9, "CCHCHCHC*": 1.4}, "one_of_its_routes": "Rh(acac)(cod)(g) → Rh(s) + CCHCHCHC* + 3/2 CCHCHC* + 2 CO(g) + 13/2 H2(g)", "steps": [{"step": "Rh(acac)(cod)(g) → Rh(acac)(cod)*", "values": "as above"}, {"step": "Rh(acac)(cod)* → Rh(cod)* + acac*", "values": "as above"}, {"step": "Rh(cod)* → Rh(cyclo[CH2CH2CHCHCH2CHCHCH])* + H*", "values": "as above"}, {"step": "Rh(cyclo[CH2CH2CHCHCH2CHCHCH])* → Rh* + cyclo[CH2CH2CHCHCH2CHCHCH]*", "values": "as above"}, {"step": "cyclo[CH2CH2CHCHCH2CHCHCH]* → cyclo[CH2CHCHCHCH2CHCHCH]* + H*", "values": "as above"}, {"step": "cyclo[CH2CHCHCHCH2CHCHCH]* → cyclo[CCHCH2CHCHCHCH2CH]* + H*", "values": "as above"}, {"step": "cyclo[CCHCH2CHCHCHCH2CH]* → cyclo[CCCH2CHCHCHCH2CH]* + H*", "values": "as above"}, {"step": "cyclo[CCCH2CHCHCHCH2CH]* → cyclo[CCCH2CHCHCCH2CH]* + H*", "values": "as above"}, {"step": "cyclo[CCCH2CHCHCCH2CH]* → cyclo[CCCH2CHCHCCHCH]* + H*", "values": "as above"}, {"step": "cyclo[CCCH2CHCHCCHCH]* → cyclo[CCCHCHCCHCHCH]* + H*", "values": "as above"}, {"step": "cyclo[CCCHCHCCHCHCH]* → CCHCHCHCCHCHC*", "values": "as above"}, {"step": "acac* → CH3C(O)CHC(CH2)O* + H*", "values": "as above"}, {"step": "CH3C(O)CHC(CH2)O* → CH2C(O)CHC(CH2)O* + H*", "values": "as above"}, {"step": "CH2C(O)CHC(CH2)O* → CH2C(O)CHC(CH)O* + H*", "values": "as above"}, {"step": "CH2C(O)CHC(CH)O* → CH2C(O)CHCO* + CH*", "values": "as above"}, {"step": "CCHCHCHCCHCHC* → CCHCHCHC* + CHCHC*", "values": "as above"}, {"step": "CH2C(O)CHCO* → CH2C(CH)O* + CO*", "values": "as above"}, {"step": "CH2C(CH)O* → CH2C(C)O* + H*", "values": "as above"}, {"step": "CH2C(C)O* → CH2CO* + C*", "values": "as above"}, {"step": "CH2CO* → CHCO* + H*", "values": "as above"}, {"step": "CHCO* → CO* + CH*", "values": "as above"}, {"step": "CO* → CO(g)", "times": "2", "values": "as above"}, {"step": "2 CH* → C2H2*", "times": "1/2", "values": "as above"}, {"step": "C2H2* → CHC* + H*", "times": "1/2", "values": "as above"}, {"step": "CHC* + CH* → CHCHC*", "times": "1/2", "values": "as above"}, {"step": "CHCHC* + CH* → CHCHCHC*", "times": "1/2", "values": "as above"}, {"step": "CHCHCHC* → CCHCHC* + H*", "times": "1/2", "values": "as above"}, {"step": "CHCHC* + C* → CCHCHC*", "values": "as above"}, {"step": "2 H* → H2*, with no saddle by assumption", "times": "13/2", "values": "as above"}, {"step": "H2* → H2(g)", "times": "13/2", "values": "as above"}, {"step": "Rh* → Rh(s)", "values": "as above"}]}, "by_thermodynamics": {"about": "Each reactant's most favourable overall reaction by itself or with the film, whatever its rate, among the calculated solids and this network's gases, by rev-vdW-DF2's free energy at 300 °C.", "Rh(acac)(cod)": {"reaction": "Rh(acac)(cod)(g) → Rh(s) + 29/4 C(s) + CO2(g) + 19/4 CH4(g)", "electronic energy, and free energy at 200, 300 and 400 °C with each gas at 1 bar, in eV": {"rev-vdW-DF2": [-4.42, -7.87, -8.51, -9.13], "r²SCAN+rVV10": [-4.42, -7.87, -8.51, -9.14], "optB88-vdW": [-4.48, -7.93, -8.57, -9.19], "RPBE": [-4.36, -7.81, -8.45, -9.07]}, "agreement": "The functionals agree on the sign at 300 °C, where they differ by up to 0.12 eV, or 1% of its mean size."}, "H2": "none"}, "decomposition_in_the_gas": {"method": "Single points in Gaussian bases in our DFT code, on PBE0-D3(BJ) structures, for the single steps that a search with the learned potential OrbMol-v2 found likeliest. Saddles have transition-state theory's rates, and bonds that break without one a ceiling, from rejoining at every collision. The rates are for 10 Pa of the vapour in 100 Pa of N2, and are forward ones alone, so less is lost where the products rejoin. Surfaces, chains and routes of several steps aren't counted, and can be far faster. Against 5 measured rates of silanes' and aluminium alkyls' eliminations at high pressure, the rates were off by a mean factor of 18.1 in ωB97M-V, 19.8 in PBE0-D3(BJ) and 86.0 in r²SCAN-D4. As free-energy barriers, in ωB97M-V, 8 differences between them of over 0.2 eV (0.68 on average) were 29% off, and 100% had the right sign. So ωB97M-V missed our pass mark (tenfold, with differences under 50% off and 85% right in sign). No transition metal's rate was checked, nor the slowing at low pressure. These rates aren't in the simulation.", "Rh(acac)(cod)": {"fastest_at_400_°C": "Rh(acac)(cod) → Rh(CH3)(cod) + CH3C(O)CHCO", "doubts": ["A cyclic diene can pass its hydrogens to the metal and on to another ligand, or lose them as H2, in several steps, which the total lacks."], "log10 of a ceiling on the calculated channels' forward rate per second at 200, 300 and 400 °C": {"ωB97M-V": [-12.1, -6.2, -2.0], "PBE0-D3(BJ)": [-12.2, -6.2, -2.1], "r²SCAN-D4": [-12.0, -6.1, -1.9], "ωB97M(2)": [-13.1, -7.0, -2.7], "CCSD(T)": [-12.6, -6.6, -2.4]}}, "H2": {"fastest_at_400_°C": "H2 → 2 H", "log10 of a ceiling on the calculated channels' forward rate per second at 200, 300 and 400 °C": {"ωB97M-V": [-39.8, -31.6, -25.8], "PBE0-D3(BJ)": [-38.0, -30.1, -24.5], "r²SCAN-D4": [-39.4, -31.3, -25.6], "ωB97M(2)": [-39.8, -31.6, -25.8], "CCSD(T)": [-40.2, -31.9, -26.1]}}}}, "simulated_growth": {"about": "Simulated every 25 °C. Growth is the metal's atoms a nm² in the last cycle, and counts from 0.15. It's unlimited, as in chemical vapour deposition, if it's over 30 or if a dose of the precursor by itself still deposits over a quarter as much after 200 to 1,900 s of it, on the shared steps, which lack any traps or routes that this cycle's add. That deposit may then still be changing, by tenfold or more. What one reactant deposits otherwise is named at about that share, and etching is a net loss of the metal. Such rates assume an endless supply of gas. Self-limited growth needn't be saturated, since the cycle may clear the residues that stop a reactant by itself. A window is where growth is self-limited, the metal's share of the deposit is within 9 at.% of the film's, the precursor doesn't go on depositing with its residues, and no foreign solid is named. One is named only if it's favoured at the end of every dose (in unlimited growth, of the precursor's), among the elements and the incomplete set of compounds, nearly all binary, that were calculated. The face also has to hold over one atom a nm² of each of its foreign elements, even if only in whole ligands, so a solid may be favoured within a window too. Of several, the one that gains most for each of its atoms is named, though another may be more stable. Where the cycles swing, and no solid passes that test in all of them, one that passes it in over half of them is named. Wherever growth passed those tests as self-limited, up to five cycles were also run with the precursor's dose 100 times as long, and likewise with that of any co-reactant with Al or Zn. The precursor's part of a deposit is its metal, and that co-reactant's is all the rest. Unless that part was then under 4.5 atoms a nm², or under 7.5 times the usual growth, whole runs followed with the dose 10 and 100 times as long, and one that swings gives its mean. A rise from one length to the next is steep if each usual dose's length adds over 0.15 atoms a nm², and over a quarter of the usual growth. Growth doesn't count as self-limited where that part passes 45 atoms a nm² (80 for the precursor on a metal, with a co-reactant of Si or B, or with one of Al or Zn where the precursor alone deposits under 0.15) with or after a steep rise, even if it then levels off. Where the hundredfold dose gave under 45, but over 13.5 and over 22.5 times the usual growth, a dose 1,000 times as long was run too, which counts only if its own rise is steep. All those runs start from the clean face, which a longer dose can poison sooner, so a rise can be missed. The amounts are given up to 400 °C, and not for the further runs. All four functionals put every checked deposition from a halide, a carbonyl or RuO4 too far uphill, by about half of its enthalpy's mean size, so a lack of growth, or etching, may be false even where they agree.", "doubt": "The precursor's carbon has no sink in the model's main runs, so any that stays shuts the face, and limits the growth by assumption. A lack of deposition by the precursor alone, or a window's upper end, is therefore no sign that it's stable. In the other limit, if its carbon can also become graphite with no barrier, which may be too easy, the precursor alone first goes on depositing at 375 °C in rev-vdW-DF2. Only bare C atoms and chains become graphite, so any other fragments can jam the face, and delay that by over 100 K. At 225 to 250 °C in optB88-vdW the cycles don't settle, but swing, and their mean is given. Such swings need the model's uniform layer, and may not be real.", "rev-vdW-DF2": {"outcomes": {"50 °C": "no growth of Rh, with solid C favoured", "75 °C": "no growth of Rh", "100 to 250 °C": "no growth of Rh, with solid C favoured", "275 °C": "no growth of Rh", "300 to 350 °C": "self-limited growth, with solid C favoured", "375 to 650 °C": "self-limited growth"}, "°C": [100, 150, 200, 250, 300, 350, 400], "Rh in a cycle": [0, 0, 0.0077, 0.097, 0.33, 1.2, 1.6], "Rh from the precursor alone, with no sink for its carbon": [0, 0, 0, 0, 0, 0, 0], "Rh from the precursor alone, if its residues can form solids, and its carbon graphite, with no barrier": [0, 0, 0, 0, 0, 0, 2.6], "earlier_cycles_that_did_grow_where_the_last_doesn't,_if_ten_or_more": {"250 °C": 12, "275 °C": 10}, "C left in broken ligands by its first dose": [12, 18, 19, 18, 18, 18, 18], "at_275_°C_where_the_cycles_give_no_growth": {"left_on_each_nm2": {"CCHCHCHC*": 3.5, "C*": 0.059}, "most_limiting_step": "CCHCHCHCCHCHC* → CHCHCHC* + CCHCHC*, in the dose and purge of H2. Its barrier on the bare face is 1.37 eV. Made ten times faster both ways, it raises the growth a few cycles later from 0.12 to 0.59, the most of 33 tried that pile up no residue. Over the last 20 of 200 more cycles the mean growth is 0.6 with that haste, and 0.12 without."}}, "r²SCAN+rVV10": {"outcomes": {"50 to 150 °C": "no growth of Rh", "175 to 225 °C": "no growth of Rh, with solid C favoured", "250 to 275 °C": "no growth of Rh", "300 to 650 °C": "self-limited growth"}, "°C": [100, 150, 200, 250, 300, 350, 400], "Rh in a cycle": [0, 0, 0, 0.0059, 0.19, 1.6, 1.7], "Rh from the precursor alone, with no sink for its carbon": [0, 0, 0, 0, 0, 0, 0], "Rh from the precursor alone, if its residues can form solids, and its carbon graphite, with no barrier": [0.0059, 0, 0, 0, 0, 0, 2.4], "C left in broken ligands by its first dose": [17, 18, 18, 18, 18, 18, 18], "at_275_°C_where_the_cycles_give_no_growth": {"left_on_each_nm2": {"CCHCHCHC*": 3.7}, "most_limiting_step": "CCHCHCHC* → CHCHCHC* + C*, in the dose and purge of H2. Its barrier on the bare face is 1.68 eV. Made ten times faster both ways, it raises the growth a few cycles later from 0.037 to 0.38, the most of 29 tried that pile up no residue. Over the last 20 of 200 more cycles the mean growth is 0.42 with that haste, and 0.037 without."}}, "optB88-vdW": {"outcomes": {"50 °C": "no growth of Rh, with solid C favoured", "75 to 100 °C": "no growth of Rh", "125 to 225 °C": "no growth of Rh, with solid C favoured", "250 to 375 °C": "self-limited growth, with solid C favoured", "400 to 650 °C": "self-limited growth"}, "°C": [100, 150, 200, 250, 300, 350, 400], "Rh in a cycle": [0.0079, 0, 0, 0.18, 0.34, 0.88, 1.7], "Rh from the precursor alone, with no sink for its carbon": [0.018, 0, 0, 0, 0, 0, 0], "Rh from the precursor alone, if its residues can form solids, and its carbon graphite, with no barrier": [0.021, 0, 0, 0, 0, 0, 0], "where_the_layer_swings_from_cycle_to_cycle_so_that_the_last_ones'_mean_is_given": "225 to 250 °C", "C left in broken ligands by its first dose": [14, 17, 22, 21, 20, 20, 19], "at_225_°C_where_the_cycles_give_no_growth": {"left_on_each_nm2": {"CCHCHCHC*": 3.0, "CCHCHC*": 0.63, "CCHCHCHCCHCHC*": 0.096, "C*": 0.09}}}, "RPBE": {"outcomes": {"50 to 650 °C": "no growth of Rh"}, "°C": [100, 150, 200, 250, 300, 350, 400], "Rh in a cycle": [0, 0, 0, 0, 0, 0, 0], "Rh from the precursor alone, with no sink for its carbon": [0, 0, 0, 0, 0, 0, 0], "Rh from the precursor alone, if its residues can form solids, and its carbon graphite, with no barrier": [0, 0, 0, 0, 0, 0, 0], "C left in broken ligands by its first dose": [0, 0, 0, 0, 0, 0, 0], "at_400_°C_where_the_cycles_give_no_growth": {"left_on_each_nm2": {}, "most_limiting_step": "Rh(acac)(cod)* → Rh(cod)* + acac*, in the dose and purge of Rh(acac)(cod). Its barrier on the bare face is 0.08 eV. Made ten times faster both ways, it raises the growth a few cycles later from 1.2e-06 to 2.1e-06, the most of 37 tried that pile up no residue. Over the last 20 of 200 more cycles the mean growth is 2.3e-06 with that haste, and 1.2e-06 without."}}, "rev-vdW-DF2, if every adsorbate crowds every other": {"50 to 300 °C": "no growth of Rh, with solid C favoured", "325 to 375 °C": "self-limited growth, with solid C favoured", "400 to 650 °C": "self-limited growth"}}, "one_simulated_cycle": {"about": "Cycle 3 of rev-vdW-DF2's simulation at 400 °C, on each nm². Only the largest amounts are given.", "doses": [{"dose": "Rh(acac)(cod)", "gases_given_off_less_taken_up": {"H2(g)": 11, "CO(g)": 3.3, "Rh(acac)(cod)(g)": -1.6}, "left_after_its_purge": {"CCHCHC*": 2.9, "CCHCHCHC*": 1.4}}, {"dose": "H2", "gases_given_off_less_taken_up": {"H2(g)": -30, "CH4(g)": 17, "C2H4(g)": 0.5}, "left_after_its_purge": {"C*": 0.1}}]}, "simulated_window_up_to_400_°C": {"rev-vdW-DF2": "375 to 400 °C", "r²SCAN+rVV10": "300 to 400 °C", "optB88-vdW": "400 °C", "RPBE": "none", "agreement": "The functionals disagree on whether there is one.", "rev-vdW-DF2, if every adsorbate crowds every other": "400 °C", "what the precursor's own deposition leaves of each window if its carbon can also become graphite with no barrier": {"rev-vdW-DF2": "none", "r²SCAN+rVV10": "300 to 375 °C", "optB88-vdW": "400 °C"}, "caveat": "Within rev-vdW-DF2's window, a long dose of the precursor by itself favours solid C. It might go on decomposing on that solid, which the model can't show, so a real window may end far lower.", "solids_within_a_cycle": "At 400 °C rev-vdW-DF2 favours solid C after Rh(acac)(cod), by 0.93 eV an atom. The model keeps such atoms on top, for another dose to remove, so a real film may be less pure, or that solid.", "self-limited growth, without the window's other conditions": {"rev-vdW-DF2": "300 to 400 °C", "r²SCAN+rVV10": "300 to 400 °C", "optB88-vdW": "250 to 400 °C", "RPBE": "none"}}}